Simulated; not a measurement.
{"step": "ZrF4* + AlH2* → AlH2F* + ZrF3*", "face": "D0₂₃-ZrAl₃(110)", "about": "Part of a network of reactions for the thermal atomic layer deposition of ZrAl3 on itself. The slab was cut from the crystal at rev-vdW-DF2's lattice (a = 4.007, c = 17.296 Å), and is 8.6 Å thick, with its lowest 57% of atoms held and Al outermost. In rev-vdW-DF2 it had the lowest surface energy of 26 endings of 5 low-index faces that aren't polar, each in its smallest cell, at chemical potentials midway between those of the film's equilibria with its two neighbouring solids. In rev-vdW-DF2's tests of this slab with Cl, CO and an adatom, a finer k-mesh than the energies' moved an energy of adsorption by up to 0.03 eV (1.9%), a wider cell (where the site was the same) by 0.01 eV (0.7%), and more held layers by 0.05 eV (3.6%), where the percentages are of those energies' mean size. The film is taken to be this form of the crystal, though it may grow in another, or be amorphous.", "method": "Plane-wave PAW DFT in our DFT code. rev-vdW-DF2 made the structures and vibrations, from starts that learned potentials proposed, and r²SCAN+rVV10, optB88-vdW and RPBE are single points on those structures. optB88-vdW is close kin to rev-vdW-DF2, so their agreement shows little, and RPBE has no dispersion, so it binds large fragments too weakly. A star marks what is adsorbed. Each fragment is alone in its cell on a clean face, where a film that grows is crowded and rough. Energies are electronic, with no zero-point energy unless they say so. The slab is Al66Zr18, with its lowest 48 atoms held, in a cell of 1.47 nm² by 25 Å, with a dipole correction. Its k-mesh is 2×2 shifted for structures and 3×3 shifted for energies, which are extrapolated from a Gaussian smearing of 0.2 eV. Each energy had a search for lower electronic states. rev-vdW-DF2's also tested for a magnet, and the other methods have spin only where it found one. Wavenumbers are with the slab held still, so by the reduced mass the stretch of a bond to one of its atoms is too low, by up to about half where that atom is much the lighter. Reactants and products are each at their lowest found, and apart, from runs that aren't among those timed here. For a metal complex that any cycle doses, a whole silane, H2, O2, O3 and N2O, that is only among the forms in which it lands from the gas. Atoms count as bonded within 1.22 times the sum of their covalent radii plus 0.1 Å, and hollows of different stacking aren't told apart.", "search": "The learned potential PET-MAD began 18 scans and 40 guesses with the bonds half made, and refined the lowest, which it also tried at 24 other places. Another learned potential climbed from 32 copies of the lowest tops. DFT tried 4 of the lowest paths, and a lower one may exist. Moves between sites and conformers are taken to be faster than the step. One calculator jumped between all these structures, which is the likely cause of any warning on its trajectory's energy.", "known_errors": ["Against 15 barriers of small molecules on Ru, Rh, Ir and NiAl, derived from measurements (three are those of functionals that match molecular beams, one of them RPBE), the mean absolute error was 0.41 eV (46% of the mean size) in rev-vdW-DF2, 0.50 (55%) in r²SCAN+rVV10, 0.35 (39%) in optB88-vdW and 0.16 (18%) in RPBE. On average rev-vdW-DF2 put the 7 from the gas 0.56 eV (77%) too low, the 5 splittings on the surface 0.29 eV (31%) too low and the 3 recombinations 0.28 eV (22%) too high. In rev-vdW-DF2, 29 differences between them of over 0.2 eV (0.87 on average) were 58% off, and 86% had the right sign. So rev-vdW-DF2 missed our pass mark (0.2 eV and 25%, with differences under 50% off and 85% right in sign). RPBE met it. Trends between faces are barely tested. No measured case had a halogen, a precursor or a large ligand, or was on Mo or a silicide.", "In all 26 whole reactions that were checked against tabulated enthalpies (of metal halides, carbonyls and RuO₄), all four methods put the way from the gaseous precursor to the film too far uphill, by a mean 1.6 to 1.9 eV a molecule (47% to 57% of the mean size). Their spread doesn't show this error, and how it's shared among the steps is unknown.", "A random 162 steps were searched again on PET-MAD alone, about three times as hard and from another seed. In rev-vdW-DF2 its top was over 0.1 eV lower (about 14% of a typical barrier) in 24, and that much higher in 11. Only 10 of the lower ones were converged saddles that lead to the products, and those were at most 0.5 eV lower.", "As a test of the program alone, VASP made r²SCAN+rVV10 single points on the same structures for 1099 steps of smaller fragments without spin. Its barriers differed from our DFT code's by a mean 0.004 eV (0.6% of their mean size), and by at most 0.03."], "outcome": "The top is a saddle that was converged on DFT's forces, with a negative curvature along its mode. DFT relaxations from its two sides gave the structures before and after it. Those could stop at 0.05 eV/Å, so either may be a shelf and no true minimum.", "top_above_the_reactants_eV": {"rev-vdW-DF2": 0.76, "r²SCAN+rVV10": 0.84, "optB88-vdW": 0.76, "RPBE": 0.66, "range": "0.18 eV, 24% of their mean size (0.08 eV without RPBE)"}, "reaction_energy_eV": {"rev-vdW-DF2": 0.49, "r²SCAN+rVV10": 0.5, "optB88-vdW": 0.48, "RPBE": 0.29, "range": "0.21 eV, 48% of their mean size (0.02 eV without RPBE)", "signs": "agree"}, "rates": {"about": "By transition-state theory, at kT/h over the highest in free energy of the top and the two sides, with no tunnelling, diffusion or count of equivalent paths. Where two fragments meet, a constant is per site, and is to be multiplied by both coverages. The adsorbate's atoms vibrate harmonically on a rigid slab, with imaginary modes and those under 50 cm⁻¹ raised to that, which understates the entropy of what is loosely bound.", "°C": [200, 300, 400], "forward": {"rev-vdW-DF2_zero_point_change_to_the_top_eV": -0.01, "rev-vdW-DF2_prefactor_over_the_top_at_300_°C_per_s": "1.5e+13", "log10_rate_constant_per_s": {"rev-vdW-DF2": [5.1, 6.5, 7.6], "r²SCAN+rVV10": [4.3, 5.9, 7.0], "optB88-vdW": [5.2, 6.6, 7.6], "RPBE": [6.3, 7.5, 8.4], "range": [2.0, 1.6, 1.4], "range_without_RPBE": [0.9, 0.7, 0.6]}}, "backward": {"rev-vdW-DF2_zero_point_change_to_the_top_eV": -0.03, "rev-vdW-DF2_prefactor_over_the_top_at_300_°C_per_s": "4.6e+12", "log10_rate_constant_per_s": {"rev-vdW-DF2": [10.0, 10.5, 10.8], "r²SCAN+rVV10": [9.3, 9.9, 10.4], "optB88-vdW": [9.9, 10.4, 10.8], "RPBE": [9.0, 9.7, 10.2], "range": [1.0, 0.8, 0.6], "range_without_RPBE": [0.7, 0.6, 0.4]}}}, "in_rev-vdW-DF2": {"apart": {"ZrF4*": "Zr to 4 Al and 1 Zr; F to 1 Al (×4)", "AlH2*": "Al to 3 Al and 1 Zr; H to 1 Al", "AlH2F*": "Al to 3 Al and 1 Zr; F to 1 Al; H to 1 Al", "ZrF3*": "Zr to 5 Al; F to 1 Al (×2)"}, "along_the_path": {"before": {"eV_against_the_top_on_the_structures_mesh": -0.72, "parting_Zr1–F3_Å": 2.1, "forming_F3–Al6_Å": 3.53, "bonded": "Zr to 4 Al and 1 Zr; F to 1 Al (×4); Al to 3 Al and 1 Zr; H to 1 Al"}, "top": {"eV_against_the_top_on_the_structures_mesh": 0.0, "parting_Zr1–F3_Å": 2.77, "forming_F3–Al6_Å": 2.17, "bonded": "Zr to 4 Al and 1 Zr; F to 1 Al (×3); Al to 4 Al and 1 Zr; H to 1 Al"}, "after": {"eV_against_the_top_on_the_structures_mesh": -0.1, "parting_Zr1–F3_Å": 3.48, "forming_F3–Al6_Å": 1.88, "bonded": "Zr to 4 Al and 1 Zr; F to 1 Al (×3); Al to 4 Al and 1 Zr; H to 1 Al"}}, "at_the_top": {"bonds_to_the_slab_Å": {"Zr1–Zr(s)": [3.02], "Zr1–Al(s)": [3.03, 3.1, 3.11, 3.29], "F2–Al(s)": [1.97], "F3–Al(s)": [1.85], "F5–Al(s)": [1.95], "Al6–Al(s)": [2.75, 2.86, 3.11, 3.11], "Al6–Zr(s)": [2.84], "H8–Al(s)": [1.78]}, "own_bonds_Å": {"Zr1–F2": 2.07, "Zr1–F4": 1.92, "Zr1–F5": 2.07, "F3–Al6": 2.17, "Al6–H7": 1.59, "Al6–H8": 1.8}, "bader_charge_e": -1.83, "bader_charges_e": {"Zr1": 1.76, "F2": -0.85, "F3": -0.95, "F4": -0.69, "F5": -0.85, "Al6": 1.29, "H7": -0.69, "H8": -0.85}, "work_function_eV": {"clean": 4.21, "with_it": 4.41}, "d_band_centre_of_the_bonded_atoms_when_clean_eV": 1.24, "largest_move_of_a_slab_atom_Å": 0.21, "wavenumbers_cm-1": "157i 73 83 105 112 135 145 148 163 191 211 235 239 255 369 435 440 445 496 578 614 1096 1219 1850", "structure_Å": "Zr1 0.00 0.00 1.57; F2 -0.35 2.03 1.74; F3 0.89 -2.62 1.79; F4 -1.45 -0.85 2.48; F5 2.05 -0.14 1.84; Al6 2.89 -3.30 1.31; H7 3.56 -2.82 2.67; H8 3.01 -5.09 1.53; Zr(s) -0.01 -0.14 -1.45; Al(s) 2.54 -0.50 -0.01; Al(s) 0.45 -2.64 -0.02; Al(s) -2.65 0.42 -0.34; Al(s) -0.61 2.51 -0.16; Zr(s) 2.93 -2.96 -1.51; Al(s) 5.54 -3.54 -0.32; Al(s) 3.47 -5.58 -0.12"}}, "run_times": ["a search for a fragment's poses with the learned potential PET-MAD (89 atoms): 820 s on 16 vCPUs (AMD EPYC).", "a search for a step's saddles with the learned potential PET-MAD (92 atoms): 2,147 s on 16 vCPUs (AMD EPYC).", "rev-vdW-DF2 search for a saddle and its ends in our DFT code, with the learned potential PET-MAD choosing the steps, 2 runs (92 atoms): 604 to 666 s each on 16 vCPUs (AMD EPYC, Intel Xeon).", "rev-vdW-DF2 relaxation of a slab in our DFT code (84 atoms): 34 s on 16 vCPUs (Intel Xeon).", "rev-vdW-DF2 single point on a slab in our DFT code, with a search for lower electronic states, 3 runs (84 to 92 atoms): 63 to 860 s each on 16 vCPUs (AMD EPYC, Intel Xeon).", "r²SCAN+rVV10 single point on a slab in our DFT code, with a search for lower electronic states, 2 runs (84 to 92 atoms): 99 to 130 s each on 16 vCPUs (AMD EPYC).", "optB88-vdW single point on a slab in our DFT code, with a search for lower electronic states, 2 runs (84 to 92 atoms): 42 to 56 s each on 16 vCPUs (AMD EPYC).", "RPBE single point on a slab in our DFT code, with a search for lower electronic states, 2 runs (84 to 92 atoms): 31 to 39 s each on 16 vCPUs (AMD EPYC, Intel Xeon).", "searches for saddles and their ends with a learned potential, and not DFT (92 atoms): 30 s on one shared H100.", "rev-vdW-DF2 force constants of an adsorbate by finite differences in our DFT code, 2 runs (92 atoms): 219 to 848 s each on 16 vCPUs (AMD EPYC, Intel Xeon)."]}